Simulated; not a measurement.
{"case": "N in place of Si at the interface of TiSi(010) on Si(110)", "method": "The results below are calculated by density functional theory, and not measured. Each follows the name of its functional. The learned potential PET-MAD relaxed 295 starting structures. From its lowest, undistorted sites and displacements of the best, r²SCAN in our DFT code (PAW, 500 eV, Gaussian smearing of 0.1 eV) relaxed 43 to 0.02 eV/Å on a shifted 3×3 k-mesh, and gave the listed sites' values on 6×5. The slab has a dipole correction. Its two ends are held, at the distance that PET-MAD's relaxation or else the clean cell gave, unless r²SCAN's stress across it was over 0.3 GPa and so reset that. HSE06, also in our DFT code, ran on the whole cell at r²SCAN's structures. Its value is its difference from r²SCAN on 4×3, added to r²SCAN's. Taking that on 3×3 instead moves the energies and shifts that are given by up to 0.02 eV. For 6 of HSE06's sites our DFT code warned that a state with a gap or unpaired electrons might lie lower, which wasn't pursued. Band edges are the bulk crystal's in the same functional, placed in the cell by the potential at its atoms. For the lower density, only each region's lowest site, and any undistorted rival of a distorted one, were relaxed again by r²SCAN in a wider cell, with spin where they had it and values on 3×3. The meshes leave a change of under about 0.03 eV between the densities unresolved. A site has spin only where a moment is given. Nothing has spin–orbit coupling.", "check_against_measurements": "This method failed its check against measurements: r²SCAN missed 14 segregation and partition energies at silicides and germanides by 0.46 eV (root mean square), against 0.28 eV for guessing zero, though nearly all of those rest on one study each and about half weren't at equilibrium. Its shifts at the lowest site missed 22 measured changes in the effective barrier, mostly at unknown densities of dopant, by 0.26 eV, against 0.29 eV for guessing no change, and had the right sign for only 11 of the 15 that were 0.1 eV or more. No measurement tested the segregation energy from the semiconductor's interior, which site is lowest, the barriers themselves, or any value in HSE06 or at the lower density.", "numerical_checks": "In 24 cases at contacts, r²SCAN single points in VASP came within 0.08 eV of our DFT code's for one segregation energy each and any shift, and a finer k-mesh moved those by up to 0.04 eV. A longer search found no lower site for that energy but for a form of Se in Si that only a dense sheet can take. A slab thinner by a fifth moved four dopants' energies at one contact by up to 0.07 eV from the semiconductor's interior and 0.13 eV from the metal's.", "limits": "This is one ordered interface at 0 K, with one dopant atom in each cell. It has no steps, dislocations, vacancies, clusters or second phases, which can dominate a real sample, and nothing tests whether so much of the dopant would dissolve.", "interface": "Calculated figures here are r²SCAN's, unless another method is named. TiSi (FeB type, space group Pnma, with a = 6.51, b = 3.63 and c = 4.99 Å before straining) is laid with its (010) face on Si(110), and its [1 0 −1] direction along the semiconductor's [0 0 1]. The semiconductor has r²SCAN's own lattice, and the contact is strained to fit it, by −0.2% along that direction and −2.8% across it, with a shear strain of 3.8%. That leaves it under a mean compression of 5.2 GPa, which a relaxed film lacks. That stress raises a dopant's energy inside the contact by about 0.16 eV for each 5 Å³ that it adds, and does the opposite for one that shrinks the crystal. This orientation was picked because it fits a small cell, and needn't be the one in which a real film grows. The Si ends in a plane of 6 Si. The next plane has 2 Si, and the one over it 4 Ti and 4 Si. At the interface, 2 Si lie off the contact's own sites, and are counted with it. The bonds from the semiconductor to the contact, up to 1.2 times the sum of the covalent radii, are 7 Si–Ti of 2.59 to 3.10 Å and 6 Si–Si of 2.33 to 2.62 Å. The slab has 29 Å of the semiconductor under 16 Å of the contact. The contact's far face is held on the strained crystal's sites, and is bare. The clean slab is calculated without spin, though r²SCAN would give that face moments of up to 0.3 μB an atom. Hydrogen closes every bond of the semiconductor's far face. The learned potential PET-MAD searched over where each crystal ends and how the two lie, with single atoms of Ti and Si added or removed, and r²SCAN relaxed 10 of its lowest structures. The lowest of those was taken. Short anneals with that potential then found no lower arrangement of the same atoms. The search may have missed a lower structure, and kept only abrupt ones, so any mixing or further reaction of the two crystals is left out. The structure wasn't compared with a measured one.", "definitions": "The segregation energy is that of the cell with N on the lowest site found at the interface, less that with it on the lowest found in one side's interior, both in place of Si. It is negative where the dopant prefers the interface, which reaches from about 4.8 Å under the boundary to 4.4 Å over it. The boundary is the height at which Si, below, meets TiSi. The energies in sites count from that lowest site at the interface. Every cell is neutral and has one dopant, so in an interior too the dopants form a sheet. Its carriers can pass to the other side, 1 to 2 nm away, so that reference isn't a bulk crystal's at a set Fermi level. The shift is the doped cell's barrier for electrons less the clean cell's, from the electrostatic potential at the deep atoms of each side, so that it includes any band bending in the first 1 to 2 nm. The barrier for holes changes by as much the other way. A barrier lies between the Fermi level and a band edge of bulk Si, and is negative where the Fermi level is in that band. N was also tried in place of Ti or as an interstitial, with DFT only where the potential put that near the lowest. Sites that replace different atoms are compared at the chemical potentials that the crystals Si and TiSi set.", "warnings": ["Some of these results are doubtful; see the notes after them."], "dopant_density_in_1e14_per_cm2": 1.59, "segregation_energy_eV": {"from the interior of Si": {"r2SCAN": -2.19, "HSE06": -2.45}, "from the interior of TiSi": {"r2SCAN": -1.6, "HSE06": -1.9}}, "electron_barrier_shift_eV": {"r2SCAN": 0.37, "HSE06": 0.43}, "lowest_site_at_the_interface": {"relaxed_in": "r2SCAN", "place": "the first atomic layer of Si", "sort": "in place of Si", "height_over_the_boundary_A": -1.5, "neighbours": "3 Si at 1.77 to 1.81 Å", "replaces_atom": 101, "moved_off_that_site_A": 0.9, "largest_move_of_another_atom_A": 0.9}, "partition_energy_eV": {"inside TiSi less inside Si": {"r2SCAN": -0.59, "HSE06": -0.55}}, "barriers_eV": {"r2SCAN": {"clean": {"for electrons": 0.29, "for holes": 0.49}, "doped": {"for electrons": 0.66, "for holes": 0.12}}, "HSE06": {"clean": {"for electrons": 0.42, "for holes": 0.73}, "doped": {"for electrons": 0.85, "for holes": 0.3}}}, "at_a_lower_density_in_r2SCAN": {"dopant_density_in_1e14_per_cm2": 0.8, "segregation_energy_eV": {"from the interior of Si": -2.24, "from the interior of TiSi": -1.6}, "electron_barrier_shift_eV": 0.21, "neighbours_at_the_interface": "3 Si at 1.77 to 1.81 Å"}, "over_all_sorts_of_site_in_r2SCAN": {"lowest_sort": {"at the interface": "as an interstitial", "inside Si": "as an interstitial", "inside TiSi": "as an interstitial"}, "segregation_energy_eV": {"from the interior of Si": -2.5, "from the interior of TiSi": -1.72}, "electron_barrier_shift_eV": 0.08}, "sites": [{"relaxed_in": "r2SCAN", "place": "the interior of Si", "sort": "as an interstitial", "height_over_the_boundary_A": -16.8, "neighbours": "3 Si at 1.73 to 1.77 Å", "largest_move_of_another_atom_A": 0.7, "counts_as_the_interface": false, "energy_eV": {"r2SCAN": 1.93}}, {"relaxed_in": "r2SCAN", "place": "the interior of Si", "sort": "in place of Si", "height_over_the_boundary_A": -16.1, "neighbours": "3 Si at 1.84 to 1.87 Å", "replaces_atom": 57, "moved_off_that_site_A": 0.5, "counts_as_the_interface": false, "energy_eV": {"r2SCAN": 2.26}, "raises_the_upper_ends_levels_against_the_lowers_by_eV": {"r2SCAN": -0.14}}, {"relaxed_in": "r2SCAN", "place": "the interior of Si", "sort": "in place of Si", "height_over_the_boundary_A": -16.1, "neighbours": "3 Si at 1.84 to 1.85 Å", "replaces_atom": 57, "moved_off_that_site_A": 0.5, "counts_as_the_interface": false, "energy_eV": {"r2SCAN": 2.19, "HSE06": 2.45}, "raises_the_upper_ends_levels_against_the_lowers_by_eV": {"r2SCAN": -0.1}}, {"relaxed_in": "r2SCAN", "place": "the fifth atomic layer of Si", "sort": "in place of Si", "height_over_the_boundary_A": -8.4, "neighbours": "3 Si at 1.83 to 1.85 Å", "replaces_atom": 65, "moved_off_that_site_A": 0.5, "counts_as_the_interface": false, "energy_eV": {"r2SCAN": 2.1}}, {"relaxed_in": "r2SCAN", "place": "the third atomic layer of Si", "sort": "in place of Si", "height_over_the_boundary_A": -4.7, "neighbours": "3 Si at 1.81 to 1.83 Å", "replaces_atom": 89, "moved_off_that_site_A": 0.6, "counts_as_the_interface": true, "energy_eV": {"r2SCAN": 1.81, "HSE06": 2.04}, "electron_barrier_shift_eV": {"r2SCAN": 0.09, "HSE06": 0.1}}, {"relaxed_in": "r2SCAN", "place": "the first atomic layer of Si", "sort": "in place of Si", "height_over_the_boundary_A": -1.5, "neighbours": "3 Si at 1.78 to 1.82 Å", "replaces_atom": 94, "moved_off_that_site_A": 1.0, "largest_move_of_another_atom_A": 0.6, "counts_as_the_interface": true, "energy_eV": {"r2SCAN": 0.14}, "electron_barrier_shift_eV": {"r2SCAN": 0.03}}, {"relaxed_in": "r2SCAN", "place": "the first atomic layer of Si", "sort": "in place of Si", "height_over_the_boundary_A": -1.5, "neighbours": "3 Si at 1.75 to 1.82 Å", "replaces_atom": 86, "moved_off_that_site_A": 0.8, "largest_move_of_another_atom_A": 1.0, "counts_as_the_interface": true, "energy_eV": {"r2SCAN": 0.37}, "electron_barrier_shift_eV": {"r2SCAN": 0.37}}, {"relaxed_in": "r2SCAN", "place": "the first atomic layer of Si", "sort": "in place of Si", "height_over_the_boundary_A": -1.5, "neighbours": "3 Si at 1.77 to 1.81 Å", "replaces_atom": 101, "moved_off_that_site_A": 0.9, "largest_move_of_another_atom_A": 0.9, "counts_as_the_interface": true, "energy_eV": {"r2SCAN": 0.0, "HSE06": 0.0}, "electron_barrier_shift_eV": {"r2SCAN": 0.37, "HSE06": 0.43}}, {"relaxed_in": "r2SCAN", "place": "the first atomic layer of Si", "sort": "in place of Si", "height_over_the_boundary_A": -1.4, "neighbours": "3 Si at 1.78 to 1.82 Å", "replaces_atom": 85, "moved_off_that_site_A": 0.9, "counts_as_the_interface": true, "energy_eV": {"r2SCAN": 0.1, "HSE06": 0.29}, "electron_barrier_shift_eV": {"r2SCAN": 0.06, "HSE06": 0.08}}, {"relaxed_in": "r2SCAN", "place": "the interface", "sort": "as an interstitial", "height_over_the_boundary_A": 0.1, "neighbours": "3 Si at 1.78 to 1.80 Å and 1 Ti at 2.12 Å", "largest_move_of_another_atom_A": 0.8, "counts_as_the_interface": true, "energy_eV": {"r2SCAN": -0.57, "HSE06": -0.53}, "electron_barrier_shift_eV": {"r2SCAN": 0.08, "HSE06": 0.1}}, {"relaxed_in": "r2SCAN", "place": "the interior of TiSi", "sort": "as an interstitial", "height_over_the_boundary_A": 5.2, "neighbours": "2 Si at 1.80 to 1.88 Å and 4 Ti at 2.04 to 2.45 Å", "counts_as_the_interface": false, "energy_eV": {"r2SCAN": 1.15}}, {"relaxed_in": "r2SCAN", "place": "the interior of TiSi", "sort": "as an interstitial", "height_over_the_boundary_A": 7.1, "neighbours": "2 Si at 1.79 to 1.90 Å and 4 Ti at 2.02 to 2.42 Å", "counts_as_the_interface": false, "energy_eV": {"r2SCAN": 1.23}}, {"relaxed_in": "r2SCAN", "place": "the interior of TiSi", "sort": "in place of Si", "height_over_the_boundary_A": 7.2, "neighbours": "5 Ti at 1.90 to 2.22 Å", "replaces_atom": 117, "moved_off_that_site_A": 0.7, "counts_as_the_interface": false, "energy_eV": {"r2SCAN": 1.6, "HSE06": 1.9}}], "change_in_an_electrons_potential_energy": {"about": "In r²SCAN, with the dopant on that lowest site: the median over the other atoms in slices of 4 Å, against the deep atoms of Si.", "height_over_the_boundary_A": [-30, -27, -23, -18, -13, -9, -6, -2, 2, 6, 10, 14, 16], "eV": [0.0, 0.0, 0.0, 0.0, 0.0, 0.01, 0.0, -0.12, -0.26, -0.34, -0.37, -0.38, -0.38]}, "structures": {"about": "Cartesian positions in Å, both relaxed in r²SCAN. The doped one has the lowest site at the interface, and began from PET-MAD's relaxed structure. Atoms count from 1.", "cell": [[3.8496, 5.4442, 0.0], [-7.6993, 5.4442, 0.0], [0.0, 0.0, 60.0668]], "boundary_z": 37.27, "held_atoms": [1, 2, 3, 4, 13, 14, 15, 16, 25, 26, 27, 28, 37, 38, 39, 40, 41, 42, 149, 150, 151, 152, 153, 154, 155, 156, 169, 170, 171, 172, 173, 174, 175, 176], "clean": ["Si -3.870 5.435 7.718", "Si -1.946 6.774 7.718", "Si -1.946 8.147 9.627", "Si -3.870 4.062 9.627", "Si -3.870 5.424 11.549", "Si -1.945 6.785 11.549", "Si -1.944 8.146 13.472", "Si -3.869 4.063 13.472", "Si -3.868 5.424 15.397", "Si -1.943 6.785 15.397", "Si -1.943 8.146 17.322", "Si -3.867 4.063 17.322", "Si 3.829 5.435 7.717", "Si -5.795 6.774 7.717", "Si 1.904 2.703 9.626", "Si -3.870 9.506 9.626", "Si 3.830 5.424 11.548", "Si -5.794 6.785 11.548", "Si 1.905 2.702 13.471", "Si -3.869 9.507 13.471", "Si 3.831 5.424 15.395", "Si -5.793 6.785 15.395", "Si 1.907 2.702 17.319", "Si -3.867 9.507 17.320", "Si -0.021 5.435 7.717", "Si 1.904 6.774 7.717", "Si -1.946 2.703 9.626", "Si -0.021 4.062 9.626", "Si -0.020 5.424 11.549", "Si 1.905 6.785 11.548", "Si -1.944 2.702 13.472", "Si -0.019 4.063 13.472", "Si -0.019 5.424 15.397", "Si 1.906 6.785 15.396", "Si -1.943 2.702 17.321", "Si -0.018 4.063 17.322", "H -3.870 4.567 6.501", "H -1.946 7.642 6.501", "H -3.870 10.011 6.500", "H -5.794 7.641 6.500", "H -0.020 4.567 6.501", "H -1.945 2.198 6.501", "Si -3.867 5.424 19.248", "Si -1.942 6.785 19.248", "Si -1.942 8.145 21.174", "Si -3.866 4.063 21.173", "Si -3.866 5.423 23.099", "Si -1.941 6.785 23.100", "Si -1.941 8.144 25.027", "Si -3.866 4.062 25.026", "Si -3.866 5.420 26.955", "Si -1.942 6.783 26.956", "Si -1.943 8.137 28.888", "Si -3.867 4.055 28.883", "Si 3.833 5.424 19.244", "Si -5.791 6.786 19.243", "Si 1.909 2.703 21.166", "Si -3.866 9.508 21.168", "Si 3.835 5.425 23.091", "Si -5.789 6.786 23.088", "Si 1.911 2.705 25.009", "Si -3.863 9.509 25.014", "Si 3.839 5.428 26.936", "Si -5.786 6.789 26.928", "Si 1.916 2.714 28.841", "Si -3.856 9.514 28.859", "Si -0.017 5.424 19.247", "Si 1.908 6.785 19.245", "Si -1.942 2.702 21.169", "Si -0.017 4.063 21.172", "Si -0.016 5.424 23.098", "Si 1.909 6.785 23.093", "Si -1.941 2.702 25.017", "Si -0.016 4.064 25.024", "Si -0.016 5.424 26.952", "Si 1.911 6.784 26.940", "Si -1.939 2.699 28.863", "Si -0.016 4.065 28.880", "Si -3.873 5.412 30.814", "Si -1.949 6.777 30.822", "Si -1.957 8.107 32.773", "Si -3.889 4.034 32.742", "Si -3.887 5.393 34.677", "Si -1.949 6.738 34.726", "Si -2.080 7.944 36.746", "Si -4.039 3.983 36.582", "Si -3.848 10.880 30.779", "Si -5.777 6.797 30.752", "Si 1.938 2.745 32.643", "Si -3.837 9.536 32.710", "Si 0.026 0.054 34.607", "Si -5.761 6.829 34.536", "Si 2.049 2.935 36.284", "Si -3.714 9.740 36.615", "Si -0.017 5.426 30.813", "Si 1.913 6.780 30.781", "Si -1.945 2.708 32.690", "Si -0.016 4.061 32.741", "Si -0.009 5.392 34.701", "Si 1.890 6.778 34.590", "Si -2.051 2.660 36.531", "Si -0.061 4.017 36.655", "Ti 1.283 3.524 38.951", "Ti -7.450 5.613 38.976", "Si -0.340 5.495 38.693", "Si -1.035 2.499 38.875", "Ti -1.170 4.171 40.784", "Ti 1.240 3.502 42.593", "Ti -7.474 5.580 42.590", "Ti 1.639 6.272 40.656", "Si 0.246 1.966 40.794", "Si -0.033 5.640 42.552", "Si -1.223 2.342 42.585", "Si -4.755 9.577 40.792", "Ti -1.151 4.175 44.399", "Ti 1.645 6.260 44.406", "Si 0.252 1.948 44.417", "Si -4.762 9.583 44.425", "Ti -2.688 6.306 38.860", "Ti -3.601 2.720 38.799", "Si -3.770 8.521 38.936", "Si -5.036 4.799 38.818", "Ti -5.006 6.885 40.763", "Ti -2.602 6.204 42.540", "Ti -3.651 2.860 42.541", "Ti -2.185 8.980 40.799", "Si -3.597 4.656 40.682", "Si -3.902 8.329 42.608", "Si -5.032 5.088 42.573", "Si -0.919 6.832 40.683", "Ti -5.015 6.884 44.422", "Ti -2.191 8.996 44.403", "Si -3.590 4.670 44.398", "Si -0.912 6.859 44.396", "Si -5.215 6.891 38.025", "Si 1.828 6.035 37.887", "Ti 1.243 3.489 46.245", "Ti -7.487 5.585 46.249", "Si -0.045 5.621 46.237", "Si -1.210 2.359 46.239", "Ti -1.163 4.175 48.072", "Ti 1.244 3.483 49.911", "Ti -7.496 5.581 49.913", "Ti 1.651 6.263 48.072", "Si 0.250 1.952 48.071", "Si -0.045 5.618 49.897", "Si -1.207 2.355 49.897", "Si -4.760 9.579 48.072", "Ti -1.162 4.168 51.736", "Ti 1.244 3.487 53.567", "Ti -7.494 5.583 53.567", "Ti 1.649 6.264 51.736", "Si 0.251 1.951 51.736", "Si -0.045 5.616 53.567", "Si -1.208 2.355 53.567", "Si -4.762 9.579 51.736", "Ti -2.606 6.205 46.234", "Ti -3.646 2.857 46.238", "Si -3.887 8.338 46.244", "Si -5.050 5.076 46.240", "Ti -5.014 6.892 48.073", "Ti -2.607 6.204 49.912", "Ti -3.648 2.858 49.912", "Ti -2.193 8.986 48.073", "Si -3.598 4.673 48.069", "Si -3.894 8.339 49.897", "Si -5.054 5.077 49.898", "Si -0.912 6.856 48.069", "Ti -5.011 6.890 51.736", "Ti -2.606 6.209 53.567", "Ti -3.645 2.861 53.567", "Ti -2.201 8.986 51.736", "Si -3.599 4.673 51.736", "Si -3.894 8.338 53.567", "Si -5.058 5.077 53.567", "Si -0.912 6.857 51.736"], "doped": ["Si -3.870 5.435 7.854", "Si -1.946 6.774 7.854", "Si -1.946 8.147 9.762", "Si -3.870 4.062 9.762", "Si -3.834 5.436 11.682", "Si -1.909 6.798 11.689", "Si -1.882 8.172 13.609", "Si -3.806 4.090 13.613", "Si -3.778 5.463 15.534", "Si -1.853 6.825 15.539", "Si -1.824 8.198 17.461", "Si -3.749 4.116 17.465", "Si 3.829 5.435 7.853", "Si -5.795 6.774 7.853", "Si 1.904 2.703 9.761", "Si -3.870 9.506 9.762", "Si 3.865 5.436 11.681", "Si -5.759 6.798 11.688", "Si 1.968 2.728 13.607", "Si -3.806 9.534 13.612", "Si 3.922 5.463 15.533", "Si -5.702 6.825 15.537", "Si 2.025 2.754 17.458", "Si -3.749 9.560 17.463", "Si -0.021 5.435 7.853", "Si 1.904 6.774 7.853", "Si -1.946 2.703 9.762", "Si -0.021 4.062 9.762", "Si 0.015 5.436 11.682", "Si 1.940 6.797 11.689", "Si -1.882 2.728 13.607", "Si 0.043 4.090 13.612", "Si 0.072 5.463 15.533", "Si 1.997 6.825 15.537", "Si -1.824 2.754 17.458", "Si 0.101 4.116 17.464", "H -3.870 4.567 6.637", "H -1.946 7.642 6.637", "H -3.870 10.011 6.636", "H -5.794 7.641 6.636", "H -0.020 4.567 6.637", "H -1.945 2.198 6.637", "Si -3.720 5.489 19.387", "Si -1.795 6.851 19.392", "Si -1.767 8.224 21.315", "Si -3.691 4.142 21.319", "Si -3.663 5.515 23.242", "Si -1.738 6.878 23.247", "Si -1.709 8.249 25.172", "Si -3.634 4.168 25.175", "Si -3.607 5.540 27.100", "Si -1.680 6.902 27.106", "Si -1.651 8.266 29.036", "Si -3.578 4.191 29.035", "Si 3.979 5.489 19.384", "Si -5.645 6.852 19.388", "Si 2.083 2.781 21.308", "Si -3.691 9.587 21.314", "Si 4.037 5.516 23.235", "Si -5.587 6.878 23.236", "Si 2.141 2.808 25.155", "Si -3.633 9.612 25.165", "Si 4.096 5.541 27.085", "Si -5.530 6.904 27.082", "Si 2.196 2.838 28.995", "Si -3.572 9.633 29.014", "Si 0.130 5.490 19.385", "Si 2.055 6.852 19.388", "Si -1.766 2.781 21.308", "Si 0.159 4.143 21.316", "Si 0.188 5.517 23.238", "Si 2.113 6.879 23.236", "Si -1.708 2.809 25.155", "Si 0.217 4.171 25.170", "Si 0.247 5.546 27.093", "Si 2.173 6.907 27.081", "Si -1.646 2.842 28.993", "Si 0.276 4.206 29.029", "Si -3.554 5.560 30.965", "Si -1.632 6.929 30.983", "Si -1.616 8.294 32.922", "Si -3.523 4.195 32.896", "Si -3.461 5.448 34.907", "Si -1.596 6.912 34.853", "Si -1.613 8.138 36.877", "Si -2.900 3.864 36.690", "Si -3.545 11.008 30.930", "Si -5.472 6.927 30.912", "Si 2.266 2.847 32.827", "Si -3.537 9.682 32.878", "Si 0.328 0.218 34.782", "Si -5.377 6.850 34.702", "Si 2.226 3.031 36.373", "Si -3.434 9.721 36.677", "Si 0.313 5.582 30.960", "Si 2.243 6.936 30.910", "Si -1.574 2.878 32.807", "Si 0.365 4.263 32.915", "Si 0.401 5.669 34.881", "Si 2.318 7.149 34.832", "N -1.441 3.111 35.917", "Si -0.008 3.971 36.507", "Ti 1.201 3.472 38.913", "Ti -7.518 5.599 39.004", "Si -0.418 5.404 38.622", "Si -1.153 2.450 38.847", "Ti -1.243 4.130 40.790", "Ti 1.194 3.476 42.566", "Ti -7.537 5.550 42.559", "Ti 1.593 6.212 40.775", "Si 0.167 1.950 40.771", "Si -0.103 5.602 42.561", "Si -1.264 2.325 42.596", "Si -4.800 9.516 40.752", "Ti -1.190 4.148 44.408", "Ti 1.605 6.236 44.405", "Si 0.217 1.924 44.407", "Si -4.803 9.556 44.413", "Ti -2.758 6.171 38.817", "Ti -3.686 2.706 38.841", "Si -3.782 8.469 38.860", "Si -5.130 4.705 38.770", "Ti -5.070 6.856 40.754", "Ti -2.650 6.178 42.541", "Ti -3.700 2.826 42.537", "Ti -2.245 8.917 40.823", "Si -3.675 4.629 40.679", "Si -3.953 8.302 42.596", "Si -5.086 5.059 42.569", "Si -0.965 6.762 40.658", "Ti -5.048 6.862 44.413", "Ti -2.238 8.965 44.399", "Si -3.631 4.645 44.391", "Si -0.953 6.833 44.393", "Si -5.285 6.830 38.041", "Si 1.720 6.003 37.949", "Ti 1.211 3.471 46.238", "Ti -7.518 5.563 46.237", "Si -0.075 5.603 46.237", "Si -1.235 2.337 46.239", "Ti -1.183 4.159 48.072", "Ti 1.233 3.477 49.910", "Ti -7.505 5.575 49.911", "Ti 1.633 6.248 48.070", "Si 0.232 1.938 48.067", "Si -0.055 5.612 49.896", "Si -1.215 2.348 49.897", "Si -4.780 9.566 48.069", "Ti -1.162 4.168 51.736", "Ti 1.244 3.487 53.567", "Ti -7.494 5.583 53.567", "Ti 1.649 6.264 51.736", "Si 0.251 1.951 51.736", "Si -0.045 5.616 53.567", "Si -1.208 2.355 53.567", "Si -4.762 9.579 51.736", "Ti -2.636 6.190 46.228", "Ti -3.672 2.840 46.227", "Si -3.922 8.321 46.240", "Si -5.080 5.059 46.235", "Ti -5.033 6.880 48.073", "Ti -2.616 6.199 49.908", "Ti -3.656 2.853 49.908", "Ti -2.214 8.972 48.069", "Si -3.617 4.660 48.063", "Si -3.904 8.333 49.896", "Si -5.064 5.069 49.896", "Si -0.931 6.844 48.064", "Ti -5.011 6.890 51.736", "Ti -2.606 6.209 53.567", "Ti -3.645 2.861 53.567", "Ti -2.201 8.986 51.736", "Si -3.598 4.673 51.736", "Si -3.894 8.338 53.567", "Si -5.058 5.077 53.567", "Si -0.912 6.857 51.736"]}, "notes_on_the_results": {"warnings": ["At the interface r²SCAN puts N 0.57 eV lower as an interstitial, so the main values aren't those of its lowest site.", "In r²SCAN a site in the first atomic layer of Si is only 0.10 eV over the interface's lowest and gives a shift of +0.06 eV, so the shift hangs on which is taken.", "In r²SCAN the fit leaves TiSi under a mean pressure of 5.2 GPa, which can move a misfitting dopant's energy there by tenths of an eV from a relaxed film's.", "Inside Si, r²SCAN puts N 0.26 eV lower as an interstitial, so the main value from there isn't counted from its lowest site.", "Inside TiSi, r²SCAN puts N 0.45 eV lower as an interstitial, so the main value from there isn't counted from its lowest site.", "With spin, a site in the third atomic layer of Si kept a moment, but the metal turned magnetic too. It is given without spin, and so lies somewhat too high.", "With spin, a site in the interior of Si kept a moment, but the metal turned magnetic too. It is given without spin, and so lies somewhat too high.", "With spin, a site in the fifth atomic layer of Si kept a moment, but the metal turned magnetic too. It is given without spin, and so lies somewhat too high."]}, "run_times": ["r²SCAN relaxation in our DFT code, 56 runs (176 to 177 atoms): 198 to 827 s each on 16 vCPUs (AMD EPYC).", "search of the dopant's sites with the learned potential PET-MAD (176 atoms): 937 s on 16 vCPUs (AMD EPYC).", "r²SCAN single point in our DFT code, 35 runs (2 to 177 atoms): 3 to 638 s each on 16 vCPUs (AMD EPYC).", "HSE06 single point in our DFT code, 14 runs (176 to 177 atoms): 324 to 581 s each on 32 vCPUs (AMD EPYC).", "HSE06 single point in our DFT code (2 atoms): 7 s on 16 vCPUs (AMD EPYC).", "r²SCAN relaxation in our DFT code, 4 runs (352 atoms): 322 to 566 s each on 32 vCPUs (AMD EPYC).", "r²SCAN single point in our DFT code, 4 runs (352 atoms): 238 to 544 s each on 32 vCPUs (AMD EPYC).", "r²SCAN band edges of a bulk crystal in our DFT code, 2 runs (2 atoms): 5 s each on 16 vCPUs (AMD EPYC).", "HSE06 band edges of a bulk crystal in our DFT code (2 atoms): 7 s on 16 vCPUs (AMD EPYC)."]}